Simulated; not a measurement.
{"material": "amorphous SiO₂/largely crystalline HfO₂ with an oxide layer of 50% B and 50% Bi", "family": "dipole layers between amorphous silica and largely crystalline hafnia", "design": {"dopant": "Bi", "codopant": "B", "share": 50}, "added_cations_1e14_per_cm2": {"B": 3.63, "Bi": 3.63}, "method": "Learned potentials made this structure. NEP89 quenched the two films, and PET-MAD relaxed them, and then, with every mass set to 25 u, melted the middle of the stack at 5000 K, held it at 3200 K for 4.5 ps, cooled it to 1400 K in 9 ps and then to 100 K, and relaxed it. r²SCAN at 500 eV (PAW, Γ point, dipole correction) then relaxed it for up to 12 steps, towards 0.12 eV/Å. Atoms tagged 0 stayed where the potentials put them, and those tagged 2 moved as one body. The undoped stacks' and crystalline oxides' values were calculated beforehand in the DFT code, with the same PAW files. A threshold shift is the vacuum step of a blank, which is the same stack with a layer of HfO₂, less this stack's.", "check_against_measurements": "This method missed its check: for six elements, differences between mean shifts were 0.32 V off, where 0.25 was allowed and predicting no change gives 0.44. That supports a large change's direction, and not its size. The other quantities are unchecked. No measured shift was compared for B. No measured shift was compared for Bi.", "limits": "There is no silicon channel, gate metal or fixed charge, and the layer was put at the interface by hand. The potentials have no explicit long-range electrostatics. PET-MAD's energies favour large dipoles more than r²SCAN's do, so it probably exaggerates differences between layers. The slab's free faces can set its gap. The melt's height is fixed by an assumed volume for each oxide, which the added thickness mostly repeats.", "note": "This is one small glass. Its step scatters from glass to glass by 0.6 to 1.2 V, depending on the layer, so only the mean of many is a prediction. A state's shares are as the DFT code divides it among the atoms, and another division would give other shares.", "zero_of_the_shifts": "The blank only adds HfO₂ to HfO₂, which should shift nothing, yet its vacuum step lies 0.26 ± 0.05 V from that of the stack with no layer, for an unknown cause. So the zero of these shifts is unsure by about that much, and those from the blank were mostly more negative than the measured ones.", "threshold_shift_of_all_cells_V": {"mean": -0.601, "standard_error": 0.066, "cells": 128, "mean_from_the_stack_with_no_layer": -0.336}, "r2SCAN": {"vacuum_step_hafnia_less_silica_eV": -0.507, "slab_gap_eV": 3.81, "highest_filled_state_shares": {"O": 0.95, "Si": 0.0, "Hf": 0.04, "Bi": 0.0, "B": 0.0}, "lowest_empty_state_shares": {"O": 0.47, "Si": 0.02, "Hf": 0.04, "Bi": 0.44, "B": 0.02}, "threshold_shift_V": -0.04, "largest_force_left_eV_per_angstrom": 0.08, "dopants": {"B": {"effective_coordination_number": 2.95, "oxygen_bond_angstrom": 1.369, "share_of_its_oxygens_on_Si": 0.45, "share_of_its_oxygens_on_Hf": 0.45}, "Bi": {"effective_coordination_number": 3.36, "oxygen_bond_angstrom": 2.165, "share_of_its_oxygens_on_Si": 0.69, "share_of_its_oxygens_on_Hf": 0.46}}, "Si_O_Si_bridges": 39, "oxygens_on_one_Si": 18, "O_O_bonds": 0}, "structure_from_the_learned_potentials": {"cell_angstrom": [10.5, 10.5, 29.0], "elements": "O O Si Si O O O O O Si O O O Si Si Si O O Si O Si O O Si O Si O Si O O O O O O O Si Si O Si O Si Si Si O O O Si Si O Si O O O O Si O O Si O O O O O O Si O O O O O Si O Hf O O O O Hf Hf Hf O O O O O Hf O Hf O Hf O O O O Hf Hf O O Hf O O O Hf Hf Hf O O O O Hf O O Hf O O Hf Hf O O O O O O O O Hf O Hf O O O O Hf O O O Hf Hf O Hf O O Hf O Bi B O O O B O Bi O Bi O O O B Bi O O O B O", "tags": "01011100010100111110101100111011011000000010000101000001101110110101001122121222111121212111222212121112122211222112112212211112111212212221121211111111111111111111", "positions_angstrom": [[4.548, 9.423, 6.254], [9.738, 3.636, 9.35], [1.286, 8.733, 8.863], [1.429, 0.918, 9.829], [7.162, 10.157, 10.932], [4.998, 9.73, 12.796], [8.358, 1.677, 8.424], [8.595, 7.397, 7.717], [8.01, 4.345, 7.529], [4.942, 6.862, 10.134], [7.079, 8.586, 5.764], [0.496, 1.531, 10.99], [4.397, 6.359, 8.641], [4.321, 5.8, 7.144], [5.527, 0.32, 16.051], [4.128, 8.281, 12.737], [8.874, 8.507, 10.01], [10.261, 1.709, 15.383], [9.469, 4.605, 10.618], [0.946, 1.65, 8.406], [9.375, 7.271, 9.121], [2.76, 8.645, 8.175], [5.81, 1.342, 9.608], [4.345, 4.386, 11.765], [8.089, 6.135, 5.538], [7.242, 4.876, 6.185], [3.774, 3.12, 18.448], [4.296, 1.892, 9.751], [2.75, 8.881, 13.431], [6.336, 0.711, 5.282], [6.322, 7.698, 9.942], [3.996, 7.777, 11.16], [6.229, 2.314, 7.321], [2.887, 3.765, 15.725], [2.814, 4.812, 12.046], [0.662, 1.818, 6.795], [0.393, 9.435, 6.188], [3.767, 2.085, 8.256], [6.037, 2.273, 5.724], [2.039, 2.406, 6.219], [8.977, 3.139, 7.993], [6.831, 1.205, 8.322], [0.18, 1.788, 12.542], [0.237, 0.528, 5.889], [6.647, 10.227, 7.701], [4.456, 2.57, 5.583], [3.451, 2.866, 6.838], [7.443, 8.574, 10.755], [1.895, 8.942, 5.746], [1.381, 4.515, 12.743], [9.952, 2.892, 6.71], [6.951, 3.549, 5.212], [3.434, 4.455, 7.121], [9.718, 8.455, 5.595], [8.378, 7.651, 6.13], [4.37, 3.109, 10.786], [3.007, 1.043, 10.305], [3.227, 8.516, 6.601], [9.116, 2.143, 12.684], [0.246, 4.835, 11.593], [7.562, 8.11, 12.338], [3.613, 6.975, 6.274], [6.276, 4.537, 15.106], [5.19, 5.516, 10.994], [6.135, 9.835, 6.204], [8.948, 5.975, 9.97], [0.512, 7.299, 9.039], [4.858, 7.208, 13.682], [0.296, 9.447, 7.801], [5.799, 5.492, 6.578], [7.662, 4.784, 16.015], [1.27, 9.8, 10.051], [1.442, 0.041, 22.258], [5.276, 8.795, 21.779], [10.144, 2.688, 19.199], [0.073, 0.045, 23.731], [0.956, 7.006, 19.975], [9.279, 1.791, 23.358], [1.441, 7.041, 22.257], [9.279, 8.789, 23.361], [4.998, 4.033, 13.195], [7.077, 0.297, 15.655], [3.087, 7.145, 16.033], [1.237, 2.905, 13.047], [5.322, 7.044, 23.737], [3.278, 2.092, 16.547], [8.133, 0.041, 23.787], [7.024, 5.263, 19.166], [2.554, 1.791, 21.974], [9.943, 2.626, 17.13], [9.135, 10.153, 20.191], [8.121, 8.273, 15.257], [0.074, 7.044, 23.732], [8.133, 3.542, 23.785], [4.026, 8.79, 23.362], [6.69, 7.041, 22.263], [2.387, 0.362, 15.512], [0.026, 5.297, 21.774], [1.845, 8.842, 16.063], [7.802, 1.791, 21.975], [8.195, 3.424, 16.678], [1.206, 0.107, 20.168], [8.707, 1.524, 19.872], [1.441, 3.541, 22.258], [7.563, 8.91, 19.521], [8.133, 7.04, 23.788], [5.322, 0.043, 23.736], [7.802, 5.292, 21.974], [0.437, 0.461, 13.476], [5.305, 1.725, 19.44], [7.804, 8.79, 21.975], [5.322, 3.543, 23.737], [4.026, 5.29, 23.363], [1.656, 3.692, 20.21], [1.538, 1.835, 17.551], [4.026, 1.79, 23.364], [8.437, 9.648, 16.662], [6.931, 7.081, 20.066], [0.027, 8.795, 21.775], [5.276, 5.296, 21.78], [4.704, 1.356, 15.023], [0.073, 3.542, 23.73], [2.881, 3.542, 23.785], [0.568, 7.229, 15.87], [1.555, 9.076, 17.917], [1.929, 1.843, 19.5], [6.883, 3.189, 19.922], [6.691, 0.04, 22.264], [6.702, 0.318, 20.029], [10.416, 9.826, 15.541], [9.006, 5.19, 19.346], [2.881, 0.041, 23.786], [1.816, 5.45, 16.146], [0.026, 1.796, 21.772], [2.555, 8.791, 21.971], [3.643, 0.886, 19.723], [9.278, 5.291, 23.36], [6.69, 3.542, 22.263], [5.275, 1.796, 21.779], [0.435, 5.112, 19.368], [0.337, 4.563, 17.291], [2.88, 7.041, 23.784], [0.355, 8.89, 19.514], [2.554, 5.291, 21.973], [9.601, 7.12, 14.279], [3.805, 4.581, 18.466], [7.154, 3.081, 13.443], [4.999, 5.105, 18.76], [4.728, 9.403, 15.884], [0.106, 0.523, 14.867], [5.155, 1.163, 17.426], [3.199, 0.517, 13.526], [9.225, 8.528, 18.33], [7.124, 10.084, 13.038], [1.188, 5.317, 14.115], [8.796, 0.982, 17.874], [2.666, 5.258, 18.105], [6.145, 3.904, 13.904], [5.217, 7.33, 15.772], [6.81, 9.169, 17.762], [8.254, 4.078, 11.58], [8.752, 5.382, 14.987], [8.182, 3.142, 12.563], [7.185, 5.743, 17.23]]}, "structure_after_r2SCAN": {"cell_angstrom": [10.5, 10.5, 29.0], "elements": "O O Si Si O O O O O Si O O O Si Si Si O O Si O Si O O Si O Si O Si O O O O O O O Si Si O Si O Si Si Si O O O Si Si O Si O O O O Si O O Si O O O O O O Si O O O O O Si O Hf O O O O Hf Hf Hf O O O O O Hf O Hf O Hf O O O O Hf Hf O O Hf O O O Hf Hf Hf O O O O Hf O O Hf O O Hf Hf O O O O O O O O Hf O Hf O O O O Hf O O O Hf Hf O Hf O O Hf O Bi B O O O B O Bi O Bi O O O B Bi O O O B O", "tags": "01011100010100111110101100111011011000000010000101000001101110110101001122121222111121212111222212121112122211222112112212211112111212212221121211111111111111111111", "positions_angstrom": [[4.548, 9.423, 6.254], [9.726, 3.65, 9.337], [1.286, 8.733, 8.863], [1.427, 0.917, 9.816], [7.128, 10.16, 10.846], [4.968, 9.726, 12.735], [8.358, 1.677, 8.424], [8.595, 7.397, 7.717], [8.01, 4.345, 7.529], [4.948, 6.878, 10.109], [7.079, 8.586, 5.764], [0.453, 1.551, 10.916], [4.397, 6.359, 8.641], [4.321, 5.8, 7.144], [5.37, 0.323, 15.869], [4.098, 8.286, 12.664], [8.888, 8.542, 9.978], [10.092, 1.678, 15.194], [9.39, 4.631, 10.574], [0.946, 1.65, 8.406], [9.377, 7.29, 9.114], [2.76, 8.645, 8.175], [5.805, 1.351, 9.598], [4.276, 4.413, 11.693], [8.089, 6.135, 5.538], [7.242, 4.876, 6.185], [3.618, 3.088, 18.258], [4.293, 1.896, 9.741], [2.691, 8.866, 13.306], [6.336, 0.711, 5.282], [6.328, 7.694, 9.862], [3.983, 7.811, 11.078], [6.229, 2.314, 7.321], [2.732, 3.756, 15.556], [2.727, 4.818, 11.891], [0.662, 1.818, 6.795], [0.393, 9.435, 6.188], [3.767, 2.085, 8.256], [6.037, 2.273, 5.724], [2.039, 2.406, 6.219], [8.977, 3.139, 7.993], [6.831, 1.205, 8.322], [0.086, 1.813, 12.451], [0.237, 0.528, 5.889], [6.647, 10.227, 7.701], [4.456, 2.57, 5.583], [3.451, 2.866, 6.838], [7.43, 8.589, 10.678], [1.895, 8.942, 5.746], [1.318, 4.528, 12.634], [9.952, 2.892, 6.71], [6.951, 3.549, 5.212], [3.434, 4.455, 7.121], [9.718, 8.455, 5.595], [8.378, 7.651, 6.13], [4.365, 3.154, 10.705], [3.0, 1.054, 10.303], [3.227, 8.516, 6.601], [9.02, 2.168, 12.553], [0.162, 4.874, 11.532], [7.53, 8.101, 12.247], [3.613, 6.975, 6.274], [6.163, 4.536, 14.974], [5.174, 5.551, 11.001], [6.135, 9.835, 6.204], [8.891, 6.0, 9.925], [0.512, 7.299, 9.039], [4.8, 7.192, 13.6], [0.296, 9.447, 7.801], [5.799, 5.492, 6.578], [7.559, 4.795, 15.847], [1.275, 9.8, 10.048], [1.233, -0.034, 22.012], [5.068, 8.72, 21.533], [9.951, 2.66, 18.994], [-0.135, -0.03, 23.485], [0.766, 6.944, 19.746], [9.07, 1.716, 23.112], [1.232, 6.966, 22.011], [9.07, 8.714, 23.115], [4.841, 3.995, 13.134], [6.919, 0.274, 15.471], [2.964, 7.146, 15.897], [1.142, 2.928, 12.965], [5.113, 6.969, 23.491], [3.126, 2.092, 16.368], [7.925, -0.034, 23.541], [6.868, 5.213, 18.951], [2.345, 1.716, 21.729], [9.798, 2.609, 16.938], [8.94, 10.095, 19.956], [7.986, 8.294, 15.024], [-0.134, 6.969, 23.486], [7.925, 3.467, 23.539], [3.817, 8.715, 23.116], [6.482, 6.966, 22.017], [2.23, 0.37, 15.315], [-0.182, 5.222, 21.528], [1.72, 8.834, 15.87], [7.593, 1.716, 21.729], [8.048, 3.421, 16.514], [1.0, 0.048, 19.931], [8.532, 1.472, 19.665], [1.233, 3.466, 22.012], [7.367, 8.851, 19.296], [7.924, 6.965, 23.542], [5.113, -0.032, 23.49], [7.594, 5.217, 21.728], [0.335, 0.448, 13.32], [5.126, 1.68, 19.242], [7.596, 8.716, 21.729], [5.114, 3.468, 23.491], [3.817, 5.216, 23.117], [1.485, 3.62, 19.976], [1.372, 1.823, 17.341], [3.818, 1.715, 23.118], [8.306, 9.631, 16.481], [6.743, 7.024, 19.836], [-0.182, 8.72, 21.529], [5.067, 5.221, 21.534], [4.559, 1.368, 14.844], [-0.135, 3.468, 23.484], [2.672, 3.467, 23.539], [0.429, 7.233, 15.688], [1.391, 9.048, 17.714], [1.756, 1.768, 19.286], [6.718, 3.128, 19.699], [6.482, -0.035, 22.018], [6.508, 0.249, 19.788], [10.282, 9.8, 15.355], [8.833, 5.142, 19.12], [2.673, -0.034, 23.54], [1.682, 5.458, 15.996], [-0.182, 1.721, 21.527], [2.346, 8.716, 21.725], [3.463, 0.808, 19.448], [9.069, 5.216, 23.114], [6.481, 3.467, 22.017], [5.066, 1.722, 21.533], [0.251, 5.048, 19.175], [0.183, 4.541, 17.084], [2.672, 6.966, 23.539], [0.17, 8.825, 19.29], [2.345, 5.216, 21.727], [9.47, 7.11, 14.082], [3.662, 4.543, 18.245], [7.017, 3.061, 13.305], [4.871, 5.063, 18.48], [4.548, 9.42, 15.724], [-0.017, 0.497, 14.698], [5.03, 1.158, 17.238], [3.104, 0.506, 13.357], [9.047, 8.481, 18.106], [7.104, 10.072, 12.972], [1.124, 5.365, 13.972], [8.663, 0.932, 17.647], [2.523, 5.228, 17.921], [6.017, 3.88, 13.795], [5.102, 7.354, 15.703], [6.645, 9.1, 17.524], [8.153, 4.117, 11.503], [8.64, 5.362, 14.792], [8.068, 3.15, 12.456], [7.095, 5.781, 17.041]]}, "run_times": ["melt and quench of 2 cells with the learned potential PET-MAD, 64 runs (164 atoms): 2,165 to 8,249 s each on 4 vCPUs (AMD EPYC, Intel Xeon).", "r²SCAN relaxation, 128 runs (164 atoms): 113 to 926 s each on 16 vCPUs (AMD EPYC, Intel Xeon).", "HSE06 single point, 4 runs (164 atoms): 850 to 1,168 s each on 16 vCPUs (Intel Xeon)."]}